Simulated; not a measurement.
{"material": "amorphous SiO₂/largely crystalline HfO₂ with an oxide layer of U, at 3.6×10¹⁴ cations/cm²", "family": "thinner and thicker dipole layers between amorphous silica and largely crystalline hafnia", "design": {"dopant": "U", "codopant": null, "share": 50, "cations": 4}, "added_cations_1e14_per_cm2": {"U": 3.63}, "method": "Learned potentials made this structure. NEP89 quenched the two films, and PET-MAD relaxed them, and then, with every mass set to 25 u, melted the middle of the stack at 5000 K, held it at 3200 K for 4.5 ps, cooled it to 1400 K in 9 ps and then to 100 K, and relaxed it. r²SCAN at 500 eV (PAW, Γ point, dipole correction) then relaxed it for up to 12 steps, towards 0.12 eV/Å. Atoms tagged 0 stayed where the potentials put them, and those tagged 2 moved as one body. The undoped stacks' and crystalline oxides' values were calculated beforehand in the DFT code, with the same PAW files. A threshold shift is the vacuum step of a blank, which is the same stack with a layer of HfO₂, less this stack's. The blank's layer has as many cations as this one. What HSE06 adds to the blank is taken from a blank with eight. No cell was tested for whether bonds still join the silica to the hafnia.", "check_against_measurements": "At this dose the method failed its check. With La, Al and Y, mean shifts from the blank were 0.165 V off, where predicting no shift gives 0.166, though the three came out in the measured order. From the stack with no layer, which wasn't the check's zero, they were 0.05 V off. The measured values were interpolated or scaled from other doses, and the other elements and quantities are unchecked at this one. No measured shift was compared for U.", "limits": "There is no silicon channel, gate metal or fixed charge, and the layer was put at the interface by hand. The potentials have no explicit long-range electrostatics. PET-MAD's energies favour large dipoles more than r²SCAN's do, so it probably exaggerates differences between layers. The slab's free faces can set its gap. The melt's height is fixed by an assumed volume for each oxide, which the added thickness mostly repeats.", "note": "This is one small glass. Its step scatters from glass to glass by 0.6 to 1.2 V, depending on the layer, so only the mean of many is a prediction. A state's shares are as the DFT code divides it among the atoms, and another division would give other shares.", "zero_of_the_shifts": "The blank only adds HfO₂ to HfO₂, which should shift nothing, yet its vacuum step lies 0.21 ± 0.05 V from that of the stack with no layer, for an unknown cause. So the zero of these shifts is unsure by about that much, and those from the blank were mostly more negative than the measured ones.", "threshold_shift_of_all_cells_V": {"mean": -0.295, "standard_error": 0.068, "cells": 122, "mean_from_the_stack_with_no_layer": -0.094}, "r2SCAN": {"vacuum_step_hafnia_less_silica_eV": -0.681, "slab_gap_eV": 1.636, "highest_filled_state_shares": {"Si": 0.0, "O": 0.95, "Hf": 0.05, "U": 0.0}, "lowest_empty_state_shares": {"Si": 0.0, "O": 0.1, "Hf": 0.0, "U": 0.89}, "threshold_shift_V": -0.551, "largest_force_left_eV_per_angstrom": 0.076, "dopants": {"U": {"effective_coordination_number": 3.93, "oxygen_bond_angstrom": 1.965, "share_of_its_oxygens_on_Si": 0.24, "share_of_its_oxygens_on_Hf": 0.65}}, "Si_O_Si_bridges": 44, "oxygens_on_one_Si": 8, "O_O_bonds": 0}, "structure_from_the_learned_potentials": {"cell_angstrom": [10.5, 10.5, 29.0], "elements": "Si Si O O Si O Si O Si Si O O O O O O Si O O Si O O Si O O O O O Si O O O O Si O O Si Si O O Si O Si Si O O Si Si O O O O O O Si O O O O O O O Si O O Si O Si Si O O Si O O O Hf Hf O Hf Hf O Hf Hf O O O O O O Hf O O O O O O O O O Hf Hf O O O Hf Hf O O O Hf O O O O Hf O Hf O O Hf Hf O Hf Hf Hf Hf O O O O O Hf O Hf O O O O O Hf O O O Hf U O O O O O O O U O O O U U O O", "tags": "1010111100011110001000011011000000011001111000111010100111000110000100011122122211121221221112212221211211121222212111221211212111222211212111221111111111111111", "positions_angstrom": [[0.26, 4.702, 11.558], [3.743, 7.962, 6.384], [10.227, 7.422, 13.517], [6.683, 7.696, 8.279], [9.261, 7.02, 12.298], [1.251, 7.79, 9.724], [7.119, 0.126, 12.054], [2.772, 5.678, 9.454], [7.82, 4.75, 7.437], [2.595, 2.684, 7.714], [5.491, 1.182, 6.55], [10.396, 1.78, 11.051], [7.046, 4.309, 12.284], [6.312, 9.838, 13.191], [6.358, 10.127, 10.657], [7.615, 5.301, 8.956], [2.109, 6.927, 8.694], [10.08, 1.79, 8.55], [6.159, 6.441, 10.766], [6.416, 6.373, 9.164], [4.412, 10.348, 8.513], [3.906, 3.559, 8.033], [4.159, 0.345, 6.976], [8.721, 10.331, 12.001], [5.353, 5.923, 13.262], [9.396, 4.462, 7.274], [4.892, 2.881, 12.854], [4.369, 1.278, 10.74], [6.806, 7.455, 6.667], [1.114, 6.364, 7.562], [6.284, 1.548, 9.047], [2.072, 2.208, 9.15], [2.573, 7.153, 5.532], [4.028, 4.717, 9.154], [5.128, 5.672, 8.501], [0.405, 3.985, 10.108], [10.268, 8.447, 9.734], [6.64, 1.864, 7.482], [7.368, 5.939, 6.412], [2.47, 2.238, 12.059], [2.004, 1.011, 13.08], [6.366, 7.773, 14.941], [10.182, 0.237, 11.455], [9.496, 8.738, 6.739], [3.752, 9.564, 6.084], [1.523, 3.654, 7.04], [3.974, 2.601, 11.559], [0.522, 2.414, 9.707], [4.154, 3.984, 10.637], [0.493, 5.216, 5.344], [7.713, 6.936, 12.786], [6.892, 3.44, 7.204], [3.302, 0.113, 13.382], [9.544, 8.254, 8.301], [1.056, 6.641, 5.97], [9.378, 7.932, 10.957], [10.491, 10.002, 10.043], [0.208, 3.831, 12.927], [3.296, 7.754, 7.949], [2.926, 1.389, 6.823], [8.011, 1.134, 7.084], [0.87, 10.474, 12.519], [6.506, 3.005, 13.136], [10.473, 7.84, 5.787], [5.292, 7.533, 6.052], [9.605, 1.288, 7.056], [10.063, 10.273, 6.674], [5.324, 0.478, 9.739], [0.107, 3.94, 6.336], [7.954, 8.522, 6.197], [10.096, 2.412, 5.948], [6.632, 5.868, 12.244], [8.958, 7.972, 16.265], [1.383, 1.766, 14.36], [1.856, 3.983, 21.839], [8.576, 0.482, 23.221], [9.74, 4.191, 19.481], [4.574, 7.488, 21.645], [3.329, 0.484, 23.23], [5.99, 2.234, 22.12], [3.264, 8.039, 18.158], [4.556, 9.207, 13.793], [7.882, 7.234, 17.686], [9.826, 3.986, 21.634], [7.487, 0.501, 18.876], [9.825, 0.485, 21.638], [4.625, 2.238, 23.597], [5.698, 9.046, 20.033], [4.575, 0.488, 21.642], [0.742, 5.734, 22.12], [3.754, 7.914, 12.026], [3.65, 7.409, 14.5], [0.363, 2.306, 20.0], [9.824, 7.486, 21.635], [1.855, 7.486, 21.84], [0.665, 4.105, 18.125], [9.873, 2.237, 23.594], [7.433, 9.235, 23.644], [7.432, 5.73, 23.649], [9.315, 0.078, 19.448], [5.99, 9.234, 22.122], [3.937, 5.568, 16.419], [7.102, 1.719, 12.345], [2.182, 2.235, 23.656], [10.394, 7.483, 19.485], [3.077, 9.604, 16.93], [1.527, 9.005, 15.802], [2.183, 9.235, 23.655], [8.474, 3.314, 18.298], [3.327, 7.485, 23.232], [7.104, 0.484, 21.829], [4.575, 3.992, 21.645], [1.855, 0.485, 21.842], [3.457, 5.565, 19.005], [0.742, 2.234, 22.124], [5.755, 2.339, 20.07], [1.998, 5.498, 17.56], [2.194, 0.997, 16.745], [9.874, 9.231, 23.595], [8.579, 7.481, 23.221], [4.878, 4.035, 19.327], [7.432, 2.232, 23.643], [5.572, 0.454, 19.446], [4.645, 7.339, 19.415], [0.741, 9.234, 22.123], [0.219, 7.632, 15.505], [7.105, 3.984, 21.83], [0.525, 9.318, 20.016], [2.18, 3.624, 16.39], [9.419, 5.558, 11.603], [7.102, 7.482, 21.837], [3.327, 3.984, 23.231], [9.874, 5.732, 23.592], [8.578, 3.982, 23.22], [5.88, 7.422, 17.751], [5.794, 3.703, 17.619], [4.624, 5.735, 23.606], [9.623, 3.534, 15.642], [2.182, 5.735, 23.651], [7.509, 3.684, 16.581], [2.824, 4.694, 13.668], [0.667, 5.724, 20.082], [4.626, 9.237, 23.601], [5.988, 5.732, 22.128], [1.602, 1.911, 18.308], [10.445, 0.764, 17.983], [1.106, 5.806, 15.554], [4.576, 9.546, 15.723], [5.839, 5.724, 19.989], [0.719, 7.073, 17.696], [7.356, 5.64, 16.398], [3.087, 2.896, 19.053], [3.229, 6.23, 12.69], [3.963, 0.267, 18.403], [6.827, 3.128, 14.711], [8.857, 6.035, 18.96], [0.917, 3.738, 14.86], [5.296, 6.556, 15.681], [1.466, 5.79, 11.722], [8.766, 8.658, 18.956]]}, "structure_after_r2SCAN": {"cell_angstrom": [10.5, 10.5, 29.0], "elements": "Si Si O O Si O Si O Si Si O O O O O O Si O O Si O O Si O O O O O Si O O O O Si O O Si Si O O Si O Si Si O O Si Si O O O O O O Si O O O O O O O Si O O Si O Si Si O O Si O O O Hf Hf O Hf Hf O Hf Hf O O O O O O Hf O O O O O O O O O Hf Hf O O O Hf Hf O O O Hf O O O O Hf O Hf O O Hf Hf O Hf Hf Hf Hf O O O O O Hf O Hf O O O O O Hf O O O Hf U O O O O O O O U O O O U U O O", "tags": "1010111100011110001000011011000000011001111000111010100111000110000100011122122211121221221112212221211211121222212111221211212111222211212111221111111111111111", "positions_angstrom": [[0.223, 4.738, 11.514], [3.743, 7.962, 6.384], [10.181, 7.378, 13.491], [6.683, 7.696, 8.279], [9.211, 7.006, 12.271], [1.255, 7.816, 9.706], [7.09, 0.135, 12.027], [2.779, 5.687, 9.463], [7.82, 4.75, 7.437], [2.595, 2.684, 7.714], [5.491, 1.182, 6.55], [10.364, 1.796, 11.04], [7.004, 4.311, 12.288], [6.273, 9.898, 13.189], [6.336, 10.103, 10.642], [7.615, 5.301, 8.956], [2.109, 6.927, 8.694], [10.08, 1.79, 8.55], [6.129, 6.434, 10.76], [6.416, 6.373, 9.164], [4.412, 10.348, 8.513], [3.906, 3.559, 8.033], [4.159, 0.345, 6.976], [8.692, 10.343, 11.994], [5.283, 5.896, 13.233], [9.396, 4.462, 7.274], [4.833, 2.877, 12.843], [4.356, 1.282, 10.725], [6.806, 7.455, 6.667], [1.114, 6.364, 7.562], [6.284, 1.548, 9.047], [2.072, 2.208, 9.15], [2.573, 7.153, 5.532], [4.028, 4.717, 9.154], [5.128, 5.672, 8.501], [0.401, 3.996, 10.082], [10.265, 8.456, 9.729], [6.64, 1.864, 7.482], [7.368, 5.939, 6.412], [2.429, 2.241, 12.016], [1.956, 1.028, 13.045], [6.201, 7.768, 14.874], [10.148, 0.251, 11.434], [9.496, 8.738, 6.739], [3.752, 9.564, 6.084], [1.523, 3.654, 7.04], [3.938, 2.6, 11.537], [0.518, 2.422, 9.702], [4.136, 3.986, 10.632], [0.493, 5.216, 5.344], [7.667, 6.937, 12.769], [6.892, 3.44, 7.204], [3.26, 0.154, 13.382], [9.544, 8.254, 8.301], [1.056, 6.641, 5.97], [9.368, 7.933, 10.946], [10.465, 10.015, 10.028], [0.233, 3.867, 12.876], [3.296, 7.754, 7.949], [2.926, 1.389, 6.823], [8.011, 1.134, 7.084], [0.842, 10.475, 12.486], [6.448, 2.982, 13.08], [10.473, 7.84, 5.787], [5.292, 7.533, 6.052], [9.605, 1.288, 7.056], [10.063, 10.273, 6.674], [5.318, 0.479, 9.733], [0.107, 3.94, 6.336], [7.954, 8.522, 6.197], [10.096, 2.412, 5.948], [6.585, 5.867, 12.24], [8.834, 7.89, 16.164], [1.293, 1.796, 14.299], [1.704, 3.917, 21.711], [8.424, 0.416, 23.093], [9.598, 4.121, 19.349], [4.422, 7.422, 21.517], [3.177, 0.418, 23.102], [5.838, 2.168, 21.992], [3.137, 8.029, 18.098], [4.517, 9.246, 13.771], [7.744, 7.192, 17.588], [9.675, 3.92, 21.506], [7.349, 0.452, 18.768], [9.674, 0.419, 21.51], [4.473, 2.171, 23.469], [5.549, 9.006, 19.902], [4.423, 0.422, 21.514], [0.591, 5.668, 21.992], [3.757, 7.98, 11.944], [3.526, 7.442, 14.397], [0.215, 2.215, 19.858], [9.672, 7.419, 21.507], [1.703, 7.42, 21.712], [0.496, 3.985, 17.952], [9.721, 2.171, 23.467], [7.281, 9.169, 23.516], [7.28, 5.664, 23.521], [9.191, 0.049, 19.317], [5.838, 9.168, 21.994], [3.736, 5.606, 16.368], [7.052, 1.739, 12.235], [2.03, 2.168, 23.528], [10.236, 7.436, 19.387], [2.944, 9.569, 16.869], [1.425, 8.984, 15.722], [2.031, 9.169, 23.527], [8.337, 3.231, 18.183], [3.176, 7.418, 23.104], [6.953, 0.418, 21.701], [4.423, 3.926, 21.517], [1.703, 0.418, 21.714], [3.332, 5.543, 18.961], [0.59, 2.168, 21.996], [5.603, 2.277, 19.94], [1.852, 5.44, 17.575], [2.081, 0.977, 16.609], [9.722, 9.164, 23.467], [8.427, 7.415, 23.093], [4.748, 3.988, 19.228], [7.28, 2.166, 23.516], [5.412, 0.405, 19.322], [4.509, 7.287, 19.333], [0.589, 9.167, 21.995], [0.127, 7.594, 15.481], [6.953, 3.918, 21.702], [0.382, 9.268, 19.888], [2.129, 3.56, 16.305], [9.351, 5.545, 11.565], [6.95, 7.416, 21.709], [3.176, 3.918, 23.103], [9.722, 5.666, 23.464], [8.426, 3.916, 23.092], [5.73, 7.387, 17.637], [5.633, 3.667, 17.501], [4.473, 5.669, 23.478], [9.431, 3.621, 15.514], [2.03, 5.669, 23.523], [7.365, 3.653, 16.486], [2.758, 4.83, 13.579], [0.552, 5.648, 19.912], [4.475, 9.171, 23.473], [5.836, 5.666, 22.0], [1.521, 1.838, 18.196], [10.366, 0.676, 17.843], [0.985, 5.741, 15.533], [4.483, 9.522, 15.715], [5.727, 5.672, 19.857], [0.613, 7.047, 17.61], [7.149, 5.613, 16.288], [2.926, 2.934, 18.945], [3.188, 6.301, 12.57], [3.686, 0.302, 18.391], [6.751, 3.016, 14.653], [8.733, 5.971, 18.817], [0.792, 3.728, 14.86], [5.126, 6.547, 15.621], [1.389, 5.876, 11.646], [8.628, 8.618, 18.832]]}, "run_times": ["melt and quench of 2 cells with the learned potential PET-MAD, 64 runs (160 atoms): 1,976 to 4,891 s each on 4 vCPUs (AMD EPYC, Intel Xeon).", "r²SCAN relaxation, 128 runs (160 atoms): 357 to 4,882 s each on 16 vCPUs (AMD EPYC, Intel Xeon).", "HSE06 single point, 4 runs (160 atoms): 571 to 777 s each on 16 vCPUs (AMD EPYC)."]}